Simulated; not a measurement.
{"formula": "HfZr3C2", "space_group": "P-3m1", "property": "magnetic moments under pressure", "method": {"name": "r²SCAN, from cells of slightly less and more volume with the shape and atoms relaxed, at 0 K", "program": "dft", "known_error": "In our tests of r²SCAN on three strongly magnetic metals, the net moment's fall with pressure was within 12% of the measured one in two of them, but three times too small in YFe₂, and in 29 crystals whose d ln m/d ln V was 1 or more, another meta-GGA found no magnetic order in half, and typically differed by a factor of two in the rest."}, "notes": ["The values leave out spin–orbit coupling."], "caution": "The crystal's structure or ground state is in some doubt; see the notes after the results.", "values": {"log_moment_slope_with_log_volume": -1.99, "hydrostatic_bulk_modulus_GPa": 124}, "structure": {"cell": {"a": 6.62, "c": 5.421}, "sites": [["Hf", "2d", "1/3", "2/3", 0.2266], ["Zr", "6i", 0.1665, 0.8335, 0.7638], ["C", "1a", 0, 0, 0], ["C", "3e", 0.5, 0, 0]], "relaxed_in": "r²SCAN", "starting_structure": "a calculated one from the Alexandria database"}, "ground_state": {"method": "r²SCAN", "program": "dft", "energy_above_hull_meV_per_atom": 53, "magnetic_order": "antiferromagnetic"}, "notes_on_the_results": {"notes": ["With 2% less and more volume (steps of 0.02 in ln V), and the shape and atoms relaxed, in the same magnetic order, the pressure changes by +2.58 and −2.38 GPa, which is a bulk modulus of 124 GPa. Each 1% of volume changes a by 0.30% and c by 0.40%.", "The integral of the spin density's size, which is 0.22 μB per atom, changes by +4.29% when squeezed and by −3.67% when stretched, so d ln m/d ln V is −1.99.", "The remaining notes are on the crystal's structure and ground state.", "Only some starts reach its moments, and DFT often gives such a metal moments that the real one lacks, so this one's may not be real."]}, "run_times": {"this_property": ["r²SCAN relaxation in a fixed cell, 7 runs (12 atoms, 576 k-points, spin-polarised): from 54 s (2 steps) to 1.7 min (4 steps) on 16 vCPUs (AMD EPYC), summing to 7.9 min."]}}